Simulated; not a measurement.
{"formula": "Ca3Si8P14", "space_group": "P2_1/c", "property": "point defect", "of": {"defect": "Ge on P's site", "site": ["P", "4e", 0.4244, 0.6795, 0.7165]}, "method": {"name": "HSE06 supercell at one k-point, with the atoms held where r²SCAN left them after a search in PBEsol, and corrected for its size", "program": "VASP 6.6.1, with our DFT code for the band gap and the permittivities, and pydefect 0.10.1 for the correction", "known_error": "Only two deep acceptors' levels were checked, which were 0.06 and 0.13 eV deeper than measured."}, "notes": ["Only the nearest neighbours are listed, so longer bonds may be left out.", "The remaining notes are on the crystal's structure and ground state.", "The gap in r²SCAN is typically 20 to 30% too narrow, by our tests."], "caution": "Some of these results are doubtful; see the notes after them.", "values": {"host_band_gap_eV": 1.53, "stable_charges": [0, -1], "transition_levels": [{"charges": "0/-1", "above_valence_band_eV": 0.05, "below_conduction_band_eV": 1.48}]}, "structure": {"cell": {"a": 12.176, "b": 13.566, "c": 6.248, "beta": 90.85}, "sites": [["Ca", "2a", 0, 0, 0], ["Ca", "4e", 0.3322, 0.1542, 0.8254], ["Si", "4e", 0.0834, 0.1872, 0.4632], ["Si", "4e", 0.111, 0.6859, 0.0417], ["Si", "4e", 0.3476, 0.5467, 0.8833], ["Si", "4e", 0.3499, 0.6879, 0.3829], ["P", "4e", 0.141, 0.0537, 0.6422], ["P", "4e", 0.1458, 0.1786, 0.129], ["P", "4e", 0.1628, 0.5471, 0.8732], ["P", "4e", 0.167, 0.6736, 0.3871], ["P", "4e", 0.4088, 0.1031, 0.2876], ["P", "4e", 0.4174, 0.5535, 0.2241], ["P", "4e", 0.4244, 0.6795, 0.7165]], "relaxed_in": "r²SCAN", "starting_structure": "a calculated one from the Materials Project"}, "ground_state": {"method": "r²SCAN", "program": "our DFT code", "energy_above_hull_meV_per_atom": 0, "magnetic_order": "none"}, "notes_on_the_results": {"notes": ["Charges from +1 to −1 were calculated, in a supercell of 100 atoms whose images lie 12.5 Å apart. There, at one mean-value k-point, away from Γ, VASP relaxed eight defect structures with PBEsol, and then, with r²SCAN, the best at each charge that the defect held. A relaxation stops, often at its first step in the second functional, once it is predicted to gain under 4 meV more in the first or 8 meV in the second, and that gain is counted. One that runs out of steps may have up to 50 meV left. The size correction (after Kumagai and Oba) uses a static permittivity of 13.0 to 14.6 by axis. Of three sites it is on the one that is lowest at a charge of −1, by 0.00 and 0.15 eV in PBEsol. Its other charges were started only there, and on another site its levels may differ. Of the seven sites that P has, only three were calculated.", "VASP then ran HSE06 on three of the defect's structures and on the perfect cell, with the atoms held. Those are the states that were stable in r²SCAN or might become so, and the hybrid hasn't tested any other charge. The valence-band top is the perfect cell's highest level, moved by r²SCAN's step from its k-point to the true top, and the gap of 1.5 eV is HSE06's by our DFT code.", "As the Fermi level rises through the gap, the defect's charge goes from 0 to −1. (0/−1) lies 0.05 eV above the valence-band top and 1.48 eV below the conduction-band bottom. No positive state was found to be stable in the gap (though the crossing (+1/0) lies only 0.28 eV inside the valence band).", "Counting from the valence-band top, the study from r²SCAN's energies, in the same gap, has (0/−1) shallow, about 0.035 eV from the valence-band top by a hydrogen-like model.", "At a charge of −1, it has 3 Si at 2.37 Å, where P had 3 Si at 2.27 Å. At a charge of 0, with one unpaired electron and 45% of the atoms' spin on one P and one Ge, it has 3 Si at 2.38 Å, where P had 3 Si at 2.27 Å."]}, "run_times": {"this_property": ["Our DFT code, r²SCAN single point (50 atoms, 12 k-points): 9 s on 16 vCPUs (AMD EPYC).", "Our DFT code, HSE06 single point with band energies (50 atoms, 6 k-points, bands at 4 k-points): 3.7 min on 32 vCPUs (AMD EPYC).", "Our DFT code, r²SCAN single point with band energies (50 atoms, 45 k-points, bands at 4 k-points): 20 s on 16 vCPUs (AMD EPYC).", "Our DFT code, r²SCAN DFPT Γ-point phonons, permittivity and Born charges with their ground state (50 atoms, 20 k-points, further k-points of its own for the field's response): 7.1 min on 16 vCPUs (AMD EPYC).", "pydefect, finite-size charge corrections, 10 runs: 2 s each on 4 vCPUs, summing to 20 s.", "Its runs, timed or not, include those on the perfect crystal, and the semilocal search for the defect's structures."]}}